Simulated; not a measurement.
{"formula": "LiNiOF2", "space_group": "P2_1/c", "property": "band gap", "method": {"name": "HSE06, without phonons or spin–orbit coupling", "program": "dft", "known_error": "In our tests on 44 magnetic insulators of 3d metals, HSE06 missed the measured gap, mostly an edge of absorption, by 0.7 eV on average, and was usually too wide."}, "notes": ["Whether the gap is direct is judged in the zone of the magnetic cell, which is twice as large as the crystal's primitive cell and folds its bands.", "Excitations within a partly filled d shell can absorb light far below this gap.", "The remaining notes are on the crystal's structure and ground state.", "r²SCAN+U can choose the wrong magnetic order, or give one to a crystal that really has none."], "structure": {"cell": {"a": 4.924, "b": 4.886, "c": 9.222, "beta": 120.21}, "sites": [["Li", "4e", 0.2244, 0.0357, 0.7582], ["Ni", "2a", 0, 0, 0], ["Ni", "2d", 0.5, 0, 0.5], ["O", "4e", 0.4381, 0.1022, 0.0375], ["F", "4e", 0.1429, 0.0835, 0.2462], ["F", "4e", 0.2292, 0.6414, 0.0856]], "relaxed_in": "r²SCAN+U (U = 2.4 eV on Ni)", "starting_structure": "a calculated one from the Alexandria database"}, "values": {"band_gap_eV": 4.77, "gap_type": "indirect", "least_direct_gap_eV": 4.83, "sizes_of_the_largest_moments_within_atomic_spheres_μB": {"Ni": 1.74}}, "ground_state": {"method": "r²SCAN+U", "program": "dft", "energy_above_hull_meV_per_atom": 121, "band_gap_eV": 3.39, "magnetic_order": "antiferromagnetic"}, "run_times": {"this_property": ["HSE06 single point with band energies (40 atoms, 18 k-points, bands at 7 k-points, spin-polarised): 75 s on 16 vCPUs (AMD EPYC)."]}}